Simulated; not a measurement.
{"series": "Wet etching by HF, with 3 further water molecules: [M(OH)₃–OSi(OH)₃]⁻", "what_changes": "the element M", "about": "These values are gathered from the members' own records, and the series may have further members that aren't given here. A pair of members is compared in the methods that have both. The methods disagree on it if two put it in opposite orders, each by more than any stated margin, and it's otherwise too close to tell if one is within that margin. Signs are counted likewise. A percentage is null where the mean size is within the margin. Agreement between methods doesn't show that they're right.", "quantities": [{"quantity": "the free-energy barrier at 25 °C, in kJ/mol, as the largest rise from the separate reactants, their complex or an intermediate", "methods_and_checks": ["Each cluster is a free molecule, whose name gives the bond that breaks after a dash, or as atoms 1 and 2 of its SMILES, and one step's rate isn't a film's etch rate. The functionals' values are def2-TZVPD single points by PySCF 2.15.1, in SMD water unless another continuum is named, on B3LYP-D4's structures, which a learned potential proposed, and with B3LYP-D4's vibrations. Any CCSD(T) is Psi4 1.11's DLPNO, with MP2's correction to the basis limit and ωB97M-V's solvation. The separate reactants are the cluster alone, and the etchant with its waters, each at 1 mol/L but for water, which is pure. Every method's barrier is along the path whose top is the lowest found by ωB97M-V, though it may start from a minimum beside that path, and every method's highest free energy is on that same path, which needn't be the lowest by the other methods. These calculations missed their check against measurements. ωB97M-V's barriers are 13 kJ/mol (17%) off on average for molecules in water, and order 49 of 53 clearly different pairs rightly, but its differences are about as far off as the measured ones are large. Against films' etch rates it's 27 kJ/mol (30%) off for Si, Ge and their compounds, and 44 (54%) too low for metals' oxides. It orders only 24 of 35 clear pairs of films rightly, and wrongly makes nitride faster than silica in dilute HF, and Ge slower than Si in H₂O₂.", "A metal starts with at most four neighbours here, fewer than it has in many solids, and so may react far more easily than its film. Its levels include its uptake of water, which is taken to be fast, so they aren't like for like with a nonmetal's. It can take up only the case's own few waters, which it shares with any second metal, so it may still have too few."], "members": [{"member": "[Al(OH)₃–OSi(OH)₃]⁻", "note": "Binding first.", "ωB97M-V": 67.6, "PBE0-D3(BJ)": 64.8, "r²SCAN-D4": 54.8, "LC-ωPBE-D3(BJ)": 64.2, "ωB97M-V in C-PCM": 66.4}, {"member": "[Ga(OH)₃–OSi(OH)₃]⁻", "note": "Binding first.", "ωB97M-V": 56.7, "PBE0-D3(BJ)": 56.2, "r²SCAN-D4": 43.2, "LC-ωPBE-D3(BJ)": 57.0, "ωB97M-V in C-PCM": 55.2}, {"member": "[In(OH)₃–OSi(OH)₃]⁻", "note": "Binding first.", "ωB97M-V": 30.7, "PBE0-D3(BJ)": 27.3, "r²SCAN-D4": 21.8, "LC-ωPBE-D3(BJ)": 25.9, "ωB97M-V in C-PCM": 25.5}], "agreement": {"margin": 4.0, "all methods": {"on_each_member's_sign": {"agree": 3, "disagree": 0}, "on_each_pair's_order": {"agree": 3, "disagree": 0}}, "PBE0-D3(BJ) against ωB97M-V": {"on_each_member's_sign": {"agree": 3, "disagree": 0}, "on_each_pair's_order": {"agree": 3, "disagree": 0}, "mean_difference": -2.23, "mean_absolute_difference_as_percent_of_the_mean_size": 4.3, "mean_absolute_difference_in_changes_between_members_as_percent_of_their_mean_size": 7.9}, "r²SCAN-D4 against ωB97M-V": {"on_each_member's_sign": {"agree": 3, "disagree": 0}, "on_each_pair's_order": {"agree": 3, "disagree": 0}, "mean_difference": -11.7, "mean_absolute_difference_as_percent_of_the_mean_size": 22.7, "mean_absolute_difference_in_changes_between_members_as_percent_of_their_mean_size": 12.5}, "LC-ωPBE-D3(BJ) against ωB97M-V": {"on_each_member's_sign": {"agree": 3, "disagree": 0}, "on_each_pair's_order": {"agree": 3, "disagree": 0}, "mean_difference": -2.63, "mean_absolute_difference_as_percent_of_the_mean_size": 5.5, "mean_absolute_difference_in_changes_between_members_as_percent_of_their_mean_size": 13.8}, "ωB97M-V in C-PCM against ωB97M-V": {"on_each_member's_sign": {"agree": 3, "disagree": 0}, "on_each_pair's_order": {"agree": 3, "disagree": 0}, "mean_difference": -2.63, "mean_absolute_difference_as_percent_of_the_mean_size": 5.1, "mean_absolute_difference_in_changes_between_members_as_percent_of_their_mean_size": 10.8}}}, {"quantity": "the path's highest free energy above the separate reactants at 25 °C, in kJ/mol", "methods_and_checks": ["Each cluster is a free molecule, whose name gives the bond that breaks after a dash, or as atoms 1 and 2 of its SMILES, and one step's rate isn't a film's etch rate. The functionals' values are def2-TZVPD single points by PySCF 2.15.1, in SMD water unless another continuum is named, on B3LYP-D4's structures, which a learned potential proposed, and with B3LYP-D4's vibrations. Any CCSD(T) is Psi4 1.11's DLPNO, with MP2's correction to the basis limit and ωB97M-V's solvation. The separate reactants are the cluster alone, and the etchant with its waters, each at 1 mol/L but for water, which is pure. Every method's barrier is along the path whose top is the lowest found by ωB97M-V, though it may start from a minimum beside that path, and every method's highest free energy is on that same path, which needn't be the lowest by the other methods. These calculations missed their check against measurements. ωB97M-V's barriers are 13 kJ/mol (17%) off on average for molecules in water, and order 49 of 53 clearly different pairs rightly, but its differences are about as far off as the measured ones are large. Against films' etch rates it's 27 kJ/mol (30%) off for Si, Ge and their compounds, and 44 (54%) too low for metals' oxides. It orders only 24 of 35 clear pairs of films rightly, and wrongly makes nitride faster than silica in dilute HF, and Ge slower than Si in H₂O₂.", "A metal starts with at most four neighbours here, fewer than it has in many solids, and so may react far more easily than its film. Its levels include its uptake of water, which is taken to be fast, so they aren't like for like with a nonmetal's. It can take up only the case's own few waters, which it shares with any second metal, so it may still have too few."], "members": [{"member": "[Al(OH)₃–OSi(OH)₃]⁻", "ωB97M-V": 27.6, "PBE0-D3(BJ)": 26.2, "r²SCAN-D4": 17.9, "LC-ωPBE-D3(BJ)": 30.3, "ωB97M-V in C-PCM": 26.1}, {"member": "[Ga(OH)₃–OSi(OH)₃]⁻", "ωB97M-V": 32.5, "r²SCAN-D4": 13.4, "ωB97M-V in C-PCM": 20.0}, {"member": "[In(OH)₃–OSi(OH)₃]⁻", "ωB97M-V": -7.7, "PBE0-D3(BJ)": -6.0, "r²SCAN-D4": -24.2, "LC-ωPBE-D3(BJ)": -5.7, "ωB97M-V in C-PCM": -19.1}]}, {"quantity": "the free energy of the whole reaction with the neutral reagent, between separate molecules with no explicit water at 25 °C, in kJ/mol", "methods_and_checks": ["Each cluster is a free molecule, whose name gives the bond that breaks after a dash, or as atoms 1 and 2 of its SMILES, and one step's rate isn't a film's etch rate. The functionals' values are def2-TZVPD single points by PySCF 2.15.1, in SMD water unless another continuum is named, on B3LYP-D4's structures, which a learned potential proposed, and with B3LYP-D4's vibrations. Any CCSD(T) is Psi4 1.11's DLPNO, with MP2's correction to the basis limit and ωB97M-V's solvation. The separate reactants are the cluster alone, and the etchant with its waters, each at 1 mol/L but for water, which is pure.", "Against eight measured equilibria, ωB97M-V's net reactions are 28 kJ/mol (109%) too favourable for the four in which HF replaces a borate's OH, and 6 (47%) off on average for the rest.", "Against the NBS tables (Wagman et al., J. Phys. Chem. Ref. Data 11, Suppl. 2, 1982), ωB97M-V in SMD hydrates a lone HF 14 kJ/mol (43%) too weakly, and a water 4 kJ/mol (16%) too strongly, which by itself makes the side with HF too high."], "members": [{"member": "[Al(OH)₃–OSi(OH)₃]⁻", "ωB97M-V": -41.4, "PBE0-D3(BJ)": -39.5, "r²SCAN-D4": -41.3, "LC-ωPBE-D3(BJ)": -41.2, "CCSD(T)": -41.3, "ωB97M-V in C-PCM": -36.6}, {"member": "[Ga(OH)₃–OSi(OH)₃]⁻", "ωB97M-V": -33.8, "PBE0-D3(BJ)": -31.8, "r²SCAN-D4": -33.3, "LC-ωPBE-D3(BJ)": -34.6, "CCSD(T)": -31.0, "ωB97M-V in C-PCM": -31.0}, {"member": "[In(OH)₃–OSi(OH)₃]⁻", "ωB97M-V": -29.1, "PBE0-D3(BJ)": -26.5, "r²SCAN-D4": -28.4, "LC-ωPBE-D3(BJ)": -30.5, "CCSD(T)": -24.5, "ωB97M-V in C-PCM": -27.0}], "agreement": {"margin": 4.0, "all methods": {"on_each_member's_sign": {"agree": 3, "disagree": 0}, "on_each_pair's_order": {"agree": 2, "disagree": 0, "too_close_to_tell": 1}}, "PBE0-D3(BJ) against ωB97M-V": {"on_each_member's_sign": {"agree": 3, "disagree": 0}, "on_each_pair's_order": {"agree": 3, "disagree": 0}, "mean_difference": 2.17, "mean_absolute_difference_as_percent_of_the_mean_size": 6.2, "mean_absolute_difference_in_changes_between_members_as_percent_of_their_mean_size": 5.7}, "r²SCAN-D4 against ωB97M-V": {"on_each_member's_sign": {"agree": 3, "disagree": 0}, "on_each_pair's_order": {"agree": 3, "disagree": 0}, "mean_difference": 0.433, "mean_absolute_difference_as_percent_of_the_mean_size": 1.2, "mean_absolute_difference_in_changes_between_members_as_percent_of_their_mean_size": 4.9}, "LC-ωPBE-D3(BJ) against ωB97M-V": {"on_each_member's_sign": {"agree": 3, "disagree": 0}, "on_each_pair's_order": {"agree": 3, "disagree": 0}, "mean_difference": -0.667, "mean_absolute_difference_as_percent_of_the_mean_size": 2.3, "mean_absolute_difference_in_changes_between_members_as_percent_of_their_mean_size": 13.0}, "CCSD(T) against ωB97M-V": {"on_each_member's_sign": {"agree": 3, "disagree": 0}, "on_each_pair's_order": {"agree": 3, "disagree": 0}, "mean_difference": 2.5, "mean_absolute_difference_as_percent_of_the_mean_size": 7.2, "mean_absolute_difference_in_changes_between_members_as_percent_of_their_mean_size": 36.6}, "ωB97M-V in C-PCM against ωB97M-V": {"on_each_member's_sign": {"agree": 3, "disagree": 0}, "on_each_pair's_order": {"agree": 2, "disagree": 0, "too_close_to_tell": 1}, "mean_difference": 3.23, "mean_absolute_difference_as_percent_of_the_mean_size": 9.3, "mean_absolute_difference_in_changes_between_members_as_percent_of_their_mean_size": 22.0}}}]}